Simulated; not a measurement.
{"formula": "PdAu3", "space_group": "Pm-3m", "property": "relaxed structure and ground state", "method": {"name": "BLYP", "program": "dft", "in_general": "The crystal is relaxed with density functional theory in a plane-wave PAW code, using BLYP, a GGA functional, with spin. DFT starts from a learned potential's guess (PET-MAD or PET-OMat) where that lies near the starting structure, and from the starting structure too where the guess goes far. A few collinear magnetic orders are tried wherever a moment survives, and the relaxation keeps the starting symmetry unless such an order lowers it. All this is at 0 K, for perfectly ordered crystals, without zero-point energy, spin–orbit coupling, a Hubbard U or long-range dispersion forces.", "caveats": ["It usually exists as a random alloy. This is an ordered model of it, of the Cu₃Au type."]}, "values": {"volume_Å3_per_atom": 18.58, "density_g_per_cm3": 15.58, "formation_energy_eV_per_atom": -0.074, "band_gap_eV": 0.0, "magnetic_order": "none"}, "structure": {"cell": {"a": 4.204}, "sites": [["Pd", "1a", 0, 0, 0], ["Au", "3c", 0, 0.5, 0.5]], "relaxed_in": "BLYP", "starting_structure": "a calculated one from the Materials Project", "before_relaxation": {"space_group": "Pm-3m", "cell": {"a": 4.071}, "sites": [["Pd", "1a", 0, 0, 0], ["Au", "3c", 0, 0.5, 0.5]]}}, "notes_on_the_results": {"notes": ["Relaxed PdAu₃: space group Pm-3m, 4 atoms in the primitive cell, 18.58 Å³ per atom, 15.58 g/cm³", "Neighbours: Pd has 12 Au at 2.97 Å [cuboctahedron]. Au has 4 Pd at 2.97 Å and 8 Au at 2.97 Å [cuboctahedron].", "Formation energy: −0.074 eV per atom, from fcc Pd (space group Fm-3m, ferromagnetic in BLYP, unlike the real metal) and fcc Au (space group Fm-3m).", "Magnetism: no moments. No lower state came from starting with parallel spins.", "Band gap (BLYP): none, so it is a metal. The density of states at the Fermi level, averaged over about 0.1 eV, is 0.42 per eV per atom."]}, "run_times": {"this_calculation": ["The learned potential PET-MAD, first guess at the structure, which DFT may not use (4 atoms): 17 s on 4 vCPUs (AMD EPYC).", "BLYP single point, 4 runs (4 atoms): from 3 s (128 k-points, spin-polarised) to 3 s (500 k-points, spin-polarised, light settings) on 4 vCPUs (AMD EPYC), summing to 12 s.", "BLYP relaxation, 2 runs (4 atoms): 4 s (9×9×9 k-mesh, 5 steps) and 6 s (2,916 k-points, 3 steps) on 4 vCPUs (AMD EPYC).", "BLYP single point with band energies (4 atoms, 686 k-points, bands at 118 k-points): 6 s on 4 vCPUs (AMD EPYC).", "Together these used 3.0 vCPU-minutes."]}}